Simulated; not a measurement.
{"formula": "C8H16N2O6", "space_group": "P2_1/c", "property": "band gap", "method": {"name": "HSE06, without phonons or spin–orbit coupling, but for the values that name the coupling", "program": "dft", "known_error": "In our tests on crystals of molecules or rare-gas atoms, HSE06's gap was 2 to 4.6 eV narrower than our G₀W₀'s and 3.8 narrower than one measured band gap, though 0.3 above one edge of absorption."}, "notes": ["Coordinates of k are in the reciprocal axes of the conventional cell."], "values": {"band_gap_eV": 4.57, "gap_type": "direct", "valence_top_at": "zone-boundary point k = (0.5, 0, 0)", "conduction_bottom_at": "zone-boundary point k = (0.5, 0, 0)", "least_direct_gap_eV": 4.57, "band_gap_with_spin_orbit_eV": 4.57}, "structure": {"cell": {"a": 8.348, "b": 6.838, "c": 10.073, "beta": 119.94}, "sites": [["C", "4e", 0.0099, 0.1098, 0.0751], ["C", "4e", 0.1427, 0.5103, 0.5559], ["C", "4e", 0.3314, 0.0553, 0.4969], ["C", "4e", 0.4516, 0.2052, 0.4782], ["H", "4e", 0.1234, 0.6691, 0.2518], ["H", "4e", 0.1308, 0.0323, 0.6907], ["H", "4e", 0.2254, -0.003, 0.3871], ["H", "4e", 0.2628, 0.1199, 0.554], ["H", "4e", 0.3668, 0.1774, 0.9026], ["H", "4e", 0.3639, 0.7188, 0.1009], ["H", "4e", 0.4466, 0.7304, 0.4126], ["H", "4e", 0.4604, 0.0645, 0.2973], ["O", "4e", 0.0211, 0.2402, 0.1665], ["O", "4e", 0.1902, 0.596, 0.2115], ["O", "4e", 0.3155, 0.5256, 0.6229], ["N", "4e", 0.4456, 0.6121, 0.0909]], "relaxed_in": "r²SCAN+rVV10", "starting_structure": "a measured one from the Crystallography Open Database"}, "ground_state": {"method": "r²SCAN+rVV10", "program": "dft", "energy_above_hull_meV_per_atom": 173, "band_gap_eV": 3.41, "magnetic_order": "none"}, "notes_on_the_results": {"notes": ["Spin–orbit coupling doesn't change the gap in r²SCAN on this structure, and so is taken not to change HSE06's."]}, "run_times": {"this_property": ["HSE06 single point with band energies (64 atoms, 18 k-points, bands at 7 k-points): 27 s on 16 vCPUs (Intel Xeon).", "r²SCAN single point, 2 runs (64 atoms): 6 s (24 k-points) and 11 s (72 k-points) on 16 vCPUs (Intel Xeon).", "r²SCAN single point with band energies, 3 runs (64 atoms, 24 k-points): from 8 s (bands at 10 k-points) to 62 s (bands at 61 k-points) on 16 vCPUs (Intel Xeon), summing to 1.9 min.", "r²SCAN+SOC single point with band energies (64 atoms, 24 k-points, with a search for the band edges over many further k-points): 34 s on 16 vCPUs (Intel Xeon).", "Together these used 52 vCPU-minutes.", "Of these, the runs added for a study of the band edges with spin–orbit coupling (methods run: r²SCAN, r²SCAN+SOC) used 45 vCPU-minutes.", "A calculation may also rest on runs that weren't added for it."]}}